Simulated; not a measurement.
{"what": "The least recoil energy that knocks N off a surface, as in sputtering and in the ion step of plasma atomic layer etching", "surface": "bare GaN(10-10)", "kick": "It's given to the N atom, along the outward normal.", "series": "Other records change the material, its ending, the modifier, its coverage, the kicked atoms or the angle.", "method": "Born–Oppenheimer molecular dynamics in plane-wave PAW DFT, with r²SCAN in VASP, a cutoff of 400 eV and no dipole correction. It has Γ alone, Gaussian smearing of 0.08 eV, whose free energy it follows, and the PAW files Ga_d and N.", "search": "The kicked atoms are given one common velocity, and the rest start still, at 0 K. Velocity Verlet moves them on VASP's forces, with no thermostat and a time step that keeps each move under about 0.1 Å. As bonds stretch, the electrons are solved again from spin-polarised starts, and a lower state is taken. A trial near the threshold then goes back to about where that state became the lower. The energy that it still gains is added to the outward motion of the kicked atoms and their ligands. A trial ends once the leading atom has turned back, or has come clear, with whatever it carries, by 2.5 Å more than the covalent radii's sum and at least 4 Å, or by 0.8 Å less once it's over the whole slab and pulled by under 0.2 eV/Å. One that does neither in 1.6 ps or 700 steps, or that nears the slab's next image, counts as not leaving. One that is clear counts as leaving if it has energy to spare. That is its kinetic energy along the normal, less the binding that remains and the numerical drift of the total energy, of which a hot molecule, or one with atoms that weren't kicked, is charged only its rise's share. The binding comes from the slab and the fragment calculated apart, each neutral and as it stands. Kicks are tried until one that takes it off and one that doesn't lie within 6%. That assumes that a stronger kick never does less, which can fail where the atom runs into others or can take them with it. Where that seemed likely, a weaker kick was tried too.", "limits": "This is one site and one direction, and counts only the first flight. What leaves is taken to be neutral, and the electrons stay in their lowest state that was found. Their total spin is free to change, which a real flight may be too quick for, and would then cost more. There are no vibrations, which would spread the threshold, and no spin–orbit coupling, which would lower it for a heavy open-shell atom. It isn't the ion energy at which sputtering begins, since an ion passes on only part of its energy, and that has to be turned outwards.", "check_against_measurements": "Three thresholds in r²SCAN were checked against electron-beam damage. A threshold's largest part is the energy to free an atom, which was checked by 24 elements' cohesive energies, without zero-point or spin–orbit terms. In r²SCAN those are a mean of 0.36 eV (6%) off, and the differences between elements 0.51 eV (25%), of which 94% have the right sign. The three thresholds meet the marks that were set beforehand, and those differences miss theirs, of 20%. Neither check has a surface of this sort, so it's unchecked.", "slab": "Ga₄₈N₄₈, over 99 Å². The slab was cut from the bulk crystal, with 4 bilayers and a bare, relaxed back. The lowest 2 are held. Its lattice is r²SCAN+rVV10's, from our DFT code. Its free atoms were relaxed in r²SCAN in VASP, to a largest force of 0.04 eV/Å.", "threshold_in_r²SCAN": {"eV": 8.92, "between_eV": [8.682, 9.16], "found": "as the middle of those two kicks, to within 2.7%", "the_N_leaves_just_above_it_as": "N", "ratio_to_the_frozen_removal_energy": 1.09}, "the_kicked_atoms": {"about": "In r²SCAN, before the kick. Bonds are judged by distance, up to 1.25 times the covalent radii's sum, but none is counted between a compound's cations, and only one for an H on a non-metal. Bader's charges scatter by about 0.1 e between like atoms.", "kicked_mass_Da": 14.0, "depth_of_the_N_under_the_highest_atom_Å": 0.91, "bonds_to_the_rest_Å": {"N–Ga": [1.9, 1.9, 1.95, 2.02]}, "Bader_charges_e": {"the_kicked_N": -1.57, "mean_of_the_atoms_that_hold_it": {"Ga": 1.55}}, "the_slab's_gap_on_these_k_points_eV": 1.92}, "frozen_removal_energy": {"about": "The energy to take the kicked atoms far away with every atom frozen, theirs and the slab's, as single points on the r²SCAN structure. The slab and the free atoms are each neutral, and each the lowest that a few starting spins led to. The other methods start from r²SCAN's electronic states, and only rVV10 has long-range dispersion. Nothing relaxes, so it's more than a desorption energy.", "eV": {"r²SCAN": 8.16, "r²SCAN+rVV10": 8.28, "PBEsol": 8.61, "RPBE": 7.48, "HSE06": 8.24}, "the_methods": "agree that it costs energy", "spread_eV": 1.13, "spread_%_of_r²SCAN's": 13.8, "moments_in_r²SCAN_μB": {"free N": 3, "the slab that is left": 1.0}}, "trials_in_r²SCAN": [{"kick_eV": 8.682, "outcome": "the N turned back", "after_fs": 106, "steps_calculated": 73, "highest_rise_Å": 3.59, "gained_by_changes_of_spin_state_eV": 0.03, "drift_of_the_total_energy_%_of_the_kick": 0.6}, {"kick_eV": 9.16, "outcome": "N leaves", "after_fs": 100, "steps_calculated": 62, "highest_rise_Å": 4.58, "kinetic_energy_along_the_normal_eV": 0.27, "binding_that_remains_eV": 0.1, "spare_eV": 0.11, "gained_by_changes_of_spin_state_eV": 0.2, "drift_of_the_total_energy_%_of_the_kick": 0.6}, {"kick_eV": 11.72, "outcome": "N leaves", "after_fs": 50, "steps_calculated": 52, "highest_rise_Å": 4.37, "kinetic_energy_along_the_normal_eV": 3.22, "binding_that_remains_eV": 0.1, "spare_eV": 3.08, "gained_by_changes_of_spin_state_eV": 0.19, "drift_of_the_total_energy_%_of_the_kick": 0.4}], "the_slowest_flight_that_left": {"about": "In r²SCAN, after the kick of 9.16 eV. The rise, the kinetic energy and the pull are along the normal, for the centre of mass of the kicked atoms with any ligands that hung on them, less any that have broken away. Their moment is that within the PAW spheres, which hold only part of it.", "columns": ["fs", "rise_Å", "kinetic_energy_eV", "the_cell's_potential_energy_eV", "pull_back_eV_per_Å", "moment_μB"], "rows": [[4.89, 0.54, 8.21, 0.96, 2.54, 0.0], [10.14, 1.07, 6.83, 2.2, 2.88, 0.0], [14.96, 1.51, 5.23, 3.68, 4.48, 0.0], [21.94, 2.04, 3.36, 5.5, 2.51, 1.03], [30.68, 2.56, 2.02, 6.67, 2.41, 1.31], [42.5, 3.08, 0.94, 7.44, 1.72, 1.56], [55.15, 3.51, 0.68, 7.61, 0.61, 1.71], [74.76, 4.04, 0.42, 8.01, 0.37, 1.82], [97.22, 4.53, 0.28, 8.4, 0.2, 1.88]], "hardest_pull_eV_per_Å": 5.15, "at_a_rise_of_Å": 1.77, "as_N_comes_clear": {"angle_from_the_normal_deg": 32, "kinetic_energy_of_its_sideways_motion_eV": 0.11, "kinetic_energy_of_the_slab_eV": 0.4, "largest_move_of_an_atom_of_the_slab_Å": 0.58}}, "least_energy_of_a_particle_that_could_give_the_kick": {"about": "By the kinematics of one elastic head-on collision, from the r²SCAN threshold. They hold only for one direct hit from behind the atom, as by an electron that has crossed a thin foil, and aren't thresholds for a plasma's ions.", "an_ion_eV": {"He": 12.9, "Ne": 9.22, "Ar": 11.6, "Kr": 18.2, "Xe": 25.6}, "an_electron_keV": 54.1}, "tests_of_the_method": {"The frozen removal energy in r²SCAN on a shifted 2×2 mesh": {"eV": 8.42, "difference_eV": 0.26, "difference_%": 3.2}}, "structure": {"about": "In Å, with atoms counted from 0.", "cell": [[10.845, 0.0, 0.0], [-4.937, 9.095, 0.0], [0.0, 0.0, 23.1]], "symbols": ["Ga", "Ga", "Ga", "Ga", "Ga", "Ga", "N", "N", "N", "N", "N", "N", "Ga", "Ga", "Ga", "Ga", "Ga", "Ga", "N", "N", "N", "N", "N", "N", "Ga", "Ga", "Ga", "Ga", "Ga", "Ga", "N", "N", "N", "N", "N", "N", "Ga", "Ga", "Ga", "Ga", "Ga", "Ga", "N", "N", "N", "N", "N", "N", "Ga", "Ga", "Ga", "Ga", "Ga", "Ga", "N", "N", "N", "N", "N", "N", "Ga", "Ga", "Ga", "Ga", "Ga", "Ga", "N", "N", "N", "N", "N", "N", "Ga", "Ga", "Ga", "Ga", "Ga", "Ga", "N", "N", "N", "N", "N", "N", "Ga", "Ga", "Ga", "Ga", "Ga", "Ga", "N", "N", "N", "N", "N", "N"], "positions": [[4.111, 2.416, 2.248], [1.642, 6.964, 2.248], [6.903, 3.932, 2.249], [4.434, 8.479, 2.248], [-1.15, 5.448, 2.248], [1.319, 0.9, 2.248], [3.256, 3.991, 2.0], [0.787, 8.538, 2.0], [6.048, 5.507, 2.0], [8.517, 0.959, 2.0], [-2.005, 7.022, 2.0], [0.464, 2.475, 2.0], [4.356, 5.293, 2.797], [6.825, 0.746, 2.797], [-3.697, 6.809, 2.797], [-1.228, 2.262, 2.797], [-0.904, 8.325, 2.797], [1.564, 3.777, 2.797], [3.429, 7.002, 2.882], [5.898, 2.455, 2.882], [-4.624, 8.518, 2.882], [-2.156, 3.97, 2.882], [3.105, 0.939, 2.881], [0.637, 5.486, 2.881], [5.574, 3.052, 4.779], [3.105, 7.599, 4.779], [-2.48, 4.567, 4.779], [-0.011, 0.02, 4.779], [0.313, 6.083, 4.779], [2.781, 1.536, 4.779], [4.649, 4.754, 4.729], [7.118, 0.207, 4.729], [-3.404, 6.27, 4.729], [-0.935, 1.723, 4.729], [-0.612, 7.786, 4.729], [1.857, 3.238, 4.729], [5.746, 6.062, 5.622], [8.215, 1.515, 5.622], [-2.306, 7.578, 5.622], [0.162, 3.03, 5.622], [0.486, 9.093, 5.622], [2.955, 4.546, 5.622], [4.815, 7.778, 5.649], [7.283, 3.232, 5.65], [1.699, 0.199, 5.649], [-0.77, 4.747, 5.649], [4.491, 1.715, 5.649], [2.023, 6.262, 5.649], [6.978, 3.794, 7.518], [4.509, 8.341, 7.517], [-1.075, 5.309, 7.517], [1.394, 0.762, 7.517], [1.717, 6.825, 7.517], [4.186, 2.278, 7.517], [6.046, 5.511, 7.487], [8.515, 0.963, 7.487], [-2.007, 7.026, 7.487], [0.462, 2.479, 7.487], [0.785, 8.542, 7.487], [3.254, 3.995, 7.487], [-3.717, 6.846, 8.365], [-1.248, 2.299, 8.365], [-0.925, 8.362, 8.365], [1.544, 3.814, 8.365], [6.805, 0.783, 8.365], [4.336, 5.33, 8.365], [-4.641, 8.55, 8.419], [-2.173, 4.002, 8.419], [3.088, 0.97, 8.419], [0.619, 5.518, 8.419], [5.88, 2.486, 8.419], [3.412, 7.034, 8.419], [-2.462, 4.534, 10.362], [-4.93, 9.081, 10.362], [0.33, 6.05, 10.361], [2.799, 1.502, 10.362], [3.122, 7.566, 10.361], [5.591, 3.018, 10.362], [-3.391, 6.246, 10.268], [-0.922, 1.699, 10.268], [-0.599, 7.762, 10.268], [1.87, 3.215, 10.268], [7.131, 0.183, 10.268], [4.662, 4.73, 10.268], [-2.385, 7.723, 10.914], [0.083, 3.176, 10.914], [5.344, 0.144, 10.914], [2.875, 4.691, 10.914], [8.136, 1.66, 10.914], [5.667, 6.207, 10.914], [1.696, 0.205, 11.178], [-0.773, 4.753, 11.178], [4.488, 1.721, 11.178], [2.019, 6.268, 11.178], [7.28, 3.237, 11.178], [4.811, 7.784, 11.178]], "held_atoms": [0, 1, 2, 3, 4, 5, 6, 7, 8, 9, 10, 11, 12, 13, 14, 15, 16, 17, 18, 19, 20, 21, 22, 23, 24, 25, 26, 27, 28, 29, 30, 31, 32, 33, 34, 35, 36, 37, 38, 39, 40, 41, 42, 43, 44, 45, 46, 47], "kicked_atoms": [78], "direction_of_the_kick": [0, 0, 1], "moves_of_over_0.2_Å_by_the_end_of_the_trial_at_9.16_eV": {"N 78": [-0.25, 0.46, 4.58], "Ga 84": [-0.16, -0.29, 0.48], "Ga 89": [0.33, -0.02, 0.48]}}, "run_times": ["r²SCAN relaxation in VASP (96 atoms): 1,349 s on 16 vCPUs (AMD EPYC).", "single point in VASP (r²SCAN), 6 runs (95 to 96 atoms): 146 to 1,207 s each on 16 vCPUs (AMD EPYC, Intel Xeon).", "single points of a free atom or molecule in VASP, in several spin states (r²SCAN) (1 atoms): 18 s on 16 vCPUs (AMD EPYC).", "a leg of a r²SCAN trajectory in VASP, 13 runs (96 atoms): 705 to 8,220 s each on 16 vCPUs (AMD EPYC, Intel Xeon).", "single points in VASP (r²SCAN, r²SCAN+rVV10, PBEsol, RPBE), 2 runs (95 to 96 atoms): 464 to 1,036 s each on 16 vCPUs (AMD EPYC, Intel Xeon).", "single points of a free atom or molecule in VASP, in several spin states (r²SCAN, r²SCAN+rVV10, PBEsol, RPBE) (1 atoms): 28 s on 16 vCPUs (AMD EPYC).", "r²SCAN single point in VASP, with Bader's charges by critic2 (96 atoms): 201 s on 16 vCPUs (AMD EPYC).", "single points in VASP (r²SCAN, HSE06), 2 runs (95 to 96 atoms): 1,038 to 1,661 s each on 16 vCPUs (AMD EPYC).", "single points of a free atom or molecule in VASP, in several spin states (r²SCAN, HSE06) (1 atoms): 52 s on 16 vCPUs (AMD EPYC)."]}